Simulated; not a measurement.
{"series": "Guests making the same hops into vacancies of amorphous MoN, in which only the guest changes", "guest": "Ag", "host": "amorphous MoN", "what": "One Ag atom on a site of Mo, hopping into a vacancy of that site's element beside it. A real glass needn't diffuse by vacancies, which can close up, above all when it's warm.", "method": "Plane-wave PAW DFT in our DFT code, in neutral cells at the host's own lattice, with a Gaussian smearing of 0.1 eV and no vibrational terms. r²SCAN relaxed the atoms to about 0.025 eV/Å, and ran climbing-image elastic bands to 0.06, at the one k-point (¼, ¼, ¼) and without the program's default test that a top has only one unstable direction. Its energies are single points with a search for lower electronic states, on a shifted 2×2×2 mesh, with a smooth cutoff centred on 510 eV, and are extrapolated to no smearing. PBEsol and RPBE have the same structures, scaled to the host's volume in that functional, with no relaxation or search of their own, so a very low barrier can come out negative. They start from r²SCAN's state, or for a foreign guest from V to Ni afresh, with a moment on it.", "search": "The learned potential PET-MAD-S 1.6 tried 24 random vacancies, each with up to three of its nearest like atoms. 24 stayed open at both ends of a hop with a barrier, and each took its easiest such hop. r²SCAN ran 12 of them for the host's own atom, and these are among those that it confirmed. So they aren't a fair sample of all its sites, and probably favour that atom over a guest. A guest starts from that atom's band. The potential also relaxed three bowed paths for it, and r²SCAN ran the lowest that went another way, if that was about as low. Other neighbours' hops, and the vacancy's way back round the guest, weren't tried.", "definitions": "The substitution energy is that of exchanging a host atom for the guest, with both elements as reservoirs. It and the binding count from any lower state to which the host relaxed once its atom was put back (host_settled_by_eV). A vacancy's formation energy is against its own element too. The binding is positive where the guest makes the vacancy cheaper to form. The barrier is the path's top over its start. The activation over the host's own atom is the guest's barrier, less that atom's on the same hop and less the binding. An element's reference is its crystal, relaxed in each functional: face-centred cubic Ag; body-centred cubic Mo. A rate is (kT/h) exp(−barrier/kT), with that prefactor assumed, for a guest that is already at the start. It ignores the hop back, and so is no rate of diffusion. Neighbours lie within 0.45 Å of the sum of the two covalent radii. Charges and volumes are Bader's, and are null where the program warned of unstable basins at or beside the guest, and for Be, whose charges proved erratic. Moments are Hirshfeld's, and in a host that is otherwise no magnet a small one on the cell alone may be an artefact. atoms_near lists those within 3.6 Å of the guest, by their x, y and z from it in Å. band is at the one k-point, and gives each image's distance of the guest from its start in Å, and its energy in eV. Of the other bands, an unfinished one was usually stopped as too high, so its top is no saddle, and one to no well ends under 0.05 eV below its top. band's_warnings are the program's own codes. estimated_change_at_a_relaxed_volume_eV comes from the pressures and the bulk modulus, and isn't included in any value.", "lab_check": "This sort of host hasn't been checked. In metallic glasses, changes between guests in the main method's mean activation over the host's own atom missed those in measured activation energies of diffusion by 105% of their size.", "known_errors": "Sites differ, and one guest's barriers in one host scatter by a median 60% of their mean. A missed path leaves a barrier too high. Twice as many bowed paths from another seed moved 48 barriers by a mean of 0.000 eV (0.0% of their mean size). Going from the one k-point to the mesh moved 1309 barriers of voids and vacancies by a mean of 0.05 eV (5% of their mean size), and a 3×3×3 mesh then moved 16 voids' barriers by a mean of 0.02 eV (1% of their mean size). VASP's r²SCAN, on the same structures, differed from 23 barriers by a mean of 0.005 eV (0.5% of their mean size). The test of a top's order left 13 voids' barriers unchanged, 12 of them in metallic glasses. Three more, in trial cells of nitrides, gave no comparison, as the repeat found a lower start. No larger cell was tried.", "the_host": {"cells": "3 periodic cells with no surface, chosen from four or five for a low energy and no strong Bragg peak, though so small a cell can be partly ordered or demixed. Learned potentials quenched them from the melt (NEP89, under 1 GPa, at about 400 K/ps; PET-MAD-S 1.6 at about 200 K/ps), with springs to keep hot anions from pairing. The learned PET-MAD-S 1.6 annealed each briefly and kept whichever of 430 or more local disturbances, swaps of unlike atoms among them, lowered it, and r²SCAN relaxed it to about zero stress. Such a glass can still settle further, and a deposited film can be more porous, less pure or crystalline.", "atoms_in_a_cell": {"Mo": 56, "N": 56}, "in_r²SCAN_without_spin": {"density_g_cm3": 7.95, "one_cell's_rough_bulk_modulus_GPa": 240, "states_at_the_Fermi_level_per_eV_and_atom": 0.39, "mean_Bader_charges_e": {"Mo": 1.4, "N": -1.4}}}, "over_the_hops": {"on_Mo_sites": {"substitution_energy_eV": {"count": 4, "mean": {"r²SCAN": 2.8, "PBEsol": 2.78, "RPBE": 2.71}, "r²SCAN's_range": [1.93, 3.86], "r²SCAN's_standard_error": 0.5, "methods'_agreement_beyond_0.05_eV": {"on_each_member's_sign": {"agree": 4, "disagree": 0}, "on_each_pair's_order": {"agree": 5, "disagree": 1}}}, "binding_to_the_vacancy_eV": null, "barrier_eV": {"count": 2, "mean": {"r²SCAN": 0.34, "PBEsol": 0.42, "RPBE": 0.36}, "r²SCAN's_range": [0.09, 0.58], "r²SCAN's_standard_error": 0.24, "methods'_agreement_beyond_0.05_eV": {"on_each_member's_sign": {"agree": 2, "disagree": 0}, "on_each_pair's_order": {"agree": 1, "disagree": 0}}}, "activation_over_the_host's_own_atom_eV": null}}, "hops": [{"hop": 1, "cell": 1, "between_sites_of": "Mo", "no_binding": "Beside the vacancy the guest led to an arrangement that is lower for the host's own atom too, and that gain would count as binding.", "doubts": ["Some of these results are doubtful; see the notes after them."], "barrier_eV": {"r²SCAN": 0.58, "PBEsol": 0.69, "RPBE": 0.61}, "end_over_start_eV": {"r²SCAN": -0.67, "PBEsol": -0.63, "RPBE": -0.7}, "substitution_energy_eV": {"r²SCAN": 3.43, "PBEsol": 3.52, "RPBE": 3.42}, "barrier_of_the_host's_own_atom_eV": {"r²SCAN": 0.97, "PBEsol": 1.08, "RPBE": 1.12}, "vacancy's_formation_energy_with_no_guest_eV": {"PBEsol": 2.92, "RPBE": 2.32}, "log10_of_the_hop's_rate_per_s": {"100 °C": {"r²SCAN": 5.0, "PBEsol": 3.6, "RPBE": 4.7, "spread": 1.4}, "400 °C": {"r²SCAN": 8.8, "PBEsol": 8.0, "RPBE": 8.6, "spread": 0.8}}, "in_r²SCAN": {"with_no_vacancy": {"distance_from_the_site_Å": 0.2, "neighbours": {"Mo": {"count": 10, "shortest_Å": 2.71, "mean_Å": 2.99}, "N": {"count": 4, "shortest_Å": 2.19, "mean_Å": 2.36}}, "charge_e": 0.17, "volume_Å³": 14.5, "moment_μB": 0.0}, "at_the_start": {"neighbours": {"Mo": {"count": 8, "shortest_Å": 2.68, "mean_Å": 2.99}, "N": {"count": 4, "shortest_Å": 2.22, "mean_Å": 2.38}}, "charge_e": 0.27, "volume_Å³": 15.4, "moment_μB": 0.0}, "at_the_top": {"neighbours": {"Mo": {"count": 8, "shortest_Å": 2.7, "mean_Å": 2.98}, "N": {"count": 4, "shortest_Å": 2.27, "mean_Å": 2.38}}, "charge_e": 0.26, "volume_Å³": 15.6, "moment_μB": 0.0, "atoms_near": "N 0.52 2.05 -0.80; N -1.41 -1.76 -0.59; N 1.77 -0.95 -1.24; N 0.92 -1.75 1.62; Mo 0.74 0.14 2.59; Mo -2.72 -0.19 -0.18; Mo -0.90 1.65 -2.09; Mo 2.66 -1.07 0.71; Mo 1.86 2.30 0.67; N 0.50 2.15 2.13; Mo 0.85 -0.41 -2.99; N -2.49 1.65 -0.97; Mo -1.61 -1.17 -2.53; Mo -0.82 -2.95 1.04; Mo 0.21 -2.91 -1.86; N -2.25 -1.78 1.98; Mo -1.97 -0.10 2.92"}, "moving_most_across_the_top": "Mo, 5.3 Å from the guest", "at_the_end": {"neighbours": {"Mo": {"count": 10, "shortest_Å": 2.88, "mean_Å": 3.09}, "N": {"count": 3, "shortest_Å": 2.11, "mean_Å": 2.24}}, "charge_e": 0.32, "volume_Å³": 16.1, "moment_μB": 0.0}, "jump_Å": 2.38, "neighbours_left_behind": 8, "other_atoms_that_moved_over_1_Å": ["Mo 1.2"], "band": [[0.0, 0.0], [0.1, 0.07], [0.1, 0.62], [0.1, 0.41], [0.1, 0.31], [0.5, -0.06], [1.3, -0.48], [1.9, -0.56], [2.1, -0.49], [2.4, -0.49], [2.4, -0.6]], "moved_with_spin": false, "rise_in_the_cell's_pressure_from_start_to_top_GPa": -0.41, "estimated_change_at_a_relaxed_volume_eV": {"barrier": -0.01}}, "notes_on_the_results": {"doubts": ["The motion across the top is chiefly that of other atoms, so the barrier of the hopping atom's own step may differ."]}}, {"hop": 2, "cell": 1, "between_sites_of": "Mo", "no_binding": "The guest's places with and without the vacancy are 1.5 Å apart, so the difference between two sites might count as binding.", "doubts": ["At the start, the guest lies over 1 Å from its place in the hop of the host's own atom.", "Some of these results are doubtful; see the notes after them."], "barrier_eV": {"r²SCAN": 0.09, "PBEsol": 0.15, "RPBE": 0.1}, "end_over_start_eV": {"r²SCAN": 0.08, "PBEsol": 0.12, "RPBE": 0.09}, "substitution_energy_eV": {"r²SCAN": 3.86, "PBEsol": 3.92, "RPBE": 3.78}, "barrier_of_the_host's_own_atom_eV": {"r²SCAN": 1.17, "PBEsol": 1.1, "RPBE": 1.17}, "vacancy's_formation_energy_with_no_guest_eV": {"r²SCAN": 1.93, "PBEsol": 2.22, "RPBE": 1.52}, "log10_of_the_hop's_rate_per_s": {"100 °C": {"r²SCAN": 11.6, "PBEsol": 10.9, "RPBE": 11.5, "spread": 0.7}, "400 °C": {"r²SCAN": 12.4, "PBEsol": 12.0, "RPBE": 12.4, "spread": 0.4}}, "in_r²SCAN": {"with_no_vacancy": {"distance_from_the_site_Å": 0.3, "neighbours": {"Mo": {"count": 7, "shortest_Å": 2.75, "mean_Å": 2.99}, "N": {"count": 6, "shortest_Å": 2.15, "mean_Å": 2.32}}, "charge_e": 0.62, "volume_Å³": 13.2, "moment_μB": 0.0}, "at_the_start": {"neighbours": {"Mo": {"count": 6, "shortest_Å": 2.92, "mean_Å": 3.12}, "N": {"count": 3, "shortest_Å": 2.14, "mean_Å": 2.18}}, "charge_e": 0.62, "volume_Å³": 16.6, "moment_μB": 0.0, "atoms_near": "N 1.00 -1.89 0.13; N -2.01 0.62 0.44; N 1.64 1.18 -0.97; N 0.21 1.95 1.80; N -1.55 -1.77 -1.63; Mo -1.51 2.41 0.65; Mo 2.60 -1.19 -0.84; Mo -2.78 -1.19 -0.13; Mo 1.13 2.81 0.18; N -0.76 0.94 -2.96; N 1.55 -1.29 -2.55; N 0.74 -1.01 3.02; Mo 0.67 2.26 -2.42; Mo 1.93 -2.12 1.86"}, "at_the_top": {"neighbours": {"Mo": {"count": 6, "shortest_Å": 2.93, "mean_Å": 3.13}, "N": {"count": 4, "shortest_Å": 2.17, "mean_Å": 2.28}}, "charge_e": 0.59, "volume_Å³": 16.4, "moment_μB": 0.0, "atoms_near": "N 1.07 -1.59 -1.01; N -1.80 0.96 -0.97; N 0.34 2.21 0.67; N 0.94 -0.73 2.03; Mo 2.18 -1.80 0.77; N -2.49 -1.55 0.64; Mo -1.37 2.64 -0.45; Mo -2.65 -0.87 -1.14; N 1.76 1.43 -1.99; Mo -2.74 0.30 1.44; Mo -0.78 2.29 2.26; N -1.43 -1.46 -2.66; Mo 2.71 -0.82 -1.86; Mo 1.31 3.11 -0.82; Mo -0.63 -0.56 3.42"}, "moving_most_across_the_top": "N, 2.3 Å from the guest", "at_the_end": {"neighbours": {"Mo": {"count": 6, "shortest_Å": 2.88, "mean_Å": 3.07}, "N": {"count": 4, "shortest_Å": 2.22, "mean_Å": 2.31}}, "charge_e": 0.55, "volume_Å³": 16.2, "moment_μB": 0.0}, "jump_Å": 1.24, "neighbours_left_behind": 4, "other_atoms_that_moved_over_1_Å": [], "band": [[0.0, 0.0], [0.2, 0.01], [0.4, 0.03], [0.6, 0.04], [0.7, 0.04], [0.8, 0.04], [1.0, 0.06], [1.1, 0.08], [1.1, 0.1], [1.1, 0.07], [1.2, 0.03]], "moved_with_spin": false, "rise_in_the_cell's_pressure_from_start_to_top_GPa": -0.22, "estimated_change_at_a_relaxed_volume_eV": {"barrier": 0.0}}, "notes_on_the_results": {"doubts": ["The end lies under 0.05 eV below the top, on the band or in the single points, so the guest may fall straight back."]}}, {"hop": 3, "cell": 2, "between_sites_of": "Mo", "no_barrier": "The guest hardly rests at its start, as its path rises by under 0.05 eV, on the band or in the single points.", "no_binding": "The pair falls from its start with hardly any barrier, so that is no resting place.", "substitution_energy_eV": {"r²SCAN": 1.93, "PBEsol": 1.91, "RPBE": 1.87}, "barrier_of_the_host's_own_atom_eV": {"r²SCAN": 1.79, "PBEsol": 1.87, "RPBE": 1.65}, "vacancy's_formation_energy_with_no_guest_eV": {"r²SCAN": 1.06, "PBEsol": 1.34, "RPBE": 0.83}, "host_settled_by_eV": {"r²SCAN": 0.22}, "in_r²SCAN": {"with_no_vacancy": {"distance_from_the_site_Å": 0.7, "neighbours": {"Mo": {"count": 8, "shortest_Å": 2.71, "mean_Å": 3.02}, "N": {"count": 2, "shortest_Å": 2.28, "mean_Å": 2.28}}, "charge_e": 0.06, "volume_Å³": 16.2, "moment_μB": 0.0}, "at_the_start": {"neighbours": {"Mo": {"count": 8, "shortest_Å": 2.78, "mean_Å": 3.18}, "N": {"count": 3, "shortest_Å": 2.39, "mean_Å": 2.45}}, "charge_e": 0.34, "volume_Å³": 17.4, "moment_μB": 0.0}}}, {"hop": 4, "cell": 3, "between_sites_of": "Mo", "no_barrier": "From both sites the guest relaxed to within 1 Å of one place, so it makes no hop between them.", "left_the_site": "With no vacancy beside it, the guest slid 1.0 Å off the site.", "no_binding": "The guest's places with and without the vacancy are 1.5 Å apart, so the difference between two sites might count as binding.", "doubts": ["At the start, the guest lies over 1 Å from its place in the hop of the host's own atom."], "substitution_energy_eV": {"r²SCAN": 1.98, "PBEsol": 1.76, "RPBE": 1.79}, "barrier_of_the_host's_own_atom_eV": {"r²SCAN": 1.16, "PBEsol": 1.19, "RPBE": 1.07}, "vacancy's_formation_energy_with_no_guest_eV": {"PBEsol": 1.6, "RPBE": 0.71}, "in_r²SCAN": {"with_no_vacancy": {"distance_from_the_site_Å": 1.0, "neighbours": {"Mo": {"count": 8, "shortest_Å": 2.69, "mean_Å": 3.02}, "N": {"count": 2, "shortest_Å": 2.21, "mean_Å": 2.4}}, "charge_e": 0.12, "volume_Å³": 17.2, "moment_μB": 0.0}, "at_the_start": {"neighbours": {"Mo": {"count": 6, "shortest_Å": 3.01, "mean_Å": 3.17}, "N": {"count": 2, "shortest_Å": 2.05, "mean_Å": 2.08}}, "charge_e": 0.54, "volume_Å³": 18.1, "moment_μB": 0.0, "cell's_moment_μB": 0.5}}}], "run_times": ["r²SCAN relaxations and elastic bands in our DFT code, for a hop into a vacancy, 4 runs (111 atoms): 52 to 77 s each on one H100.", "searches for lower electronic states, and single points in r²SCAN, PBEsol and RPBE, in our DFT code, 6 runs (111 to 112 atoms): 28 to 104 s each on one H200.", "a search for paths on the learned potential PET-MAD-S 1.6, 4 runs (111 atoms): 108 to 1,111 s each on 4 vCPUs (AMD EPYC).", "r²SCAN relaxations and elastic bands in our DFT code, for a hop into a vacancy, 3 runs (111 atoms): 22 to 44 s each on one H200.", "searches for lower electronic states, and single points in r²SCAN, PBEsol and RPBE, in our DFT code, 9 runs (111 to 112 atoms): 510 to 1,801 s each on 16 vCPUs (AMD EPYC, Intel Xeon).", "r²SCAN relaxations in our DFT code, of a guest on the host's site, 4 runs (112 atoms): 183 to 349 s each on 8 vCPUs (AMD EPYC).", "r²SCAN relaxations and elastic bands in our DFT code, for a hop into a vacancy (111 atoms): 292 s on 16 vCPUs (AMD EPYC).", "r²SCAN relaxation of an element's crystal in our DFT code, 2 runs (1 atoms): 8 to 9 s each on 8 vCPUs (AMD EPYC).", "PBEsol relaxation of an element's crystal in our DFT code, 2 runs (1 atoms): 6 to 7 s each on 8 vCPUs (AMD EPYC).", "RPBE relaxation of an element's crystal in our DFT code, 2 runs (1 atoms): 6 to 7 s each on 8 vCPUs (AMD EPYC).", "searches for lower electronic states, and single points in r²SCAN, PBEsol and RPBE, in our DFT code (112 atoms): 51 s on one H100."]}